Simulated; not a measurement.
{"formula": "GaTe", "space_group": "R3m", "property": "effective masses", "method": {"name": "r²SCAN+rVV10 without spin–orbit coupling or phonons, as the bare bands' conductivity masses, averaged over each edge's carriers at 300 K", "program": "The DFT code and BoltzTraP2 26.3.1", "known_error": "In our tests against HSE06 with spin–orbit coupling, r²SCAN's mean masses were 8% off for the electrons of 12 semiconductors and 13% off for the holes of nine, which were mostly too light."}, "notes": ["A carrier's mass is the harmonic mean over directions.", "The distance to the next band is the least at one k-point, among the states within 0.1 eV of the edge.", "Spin–orbit coupling on its heavy atoms can change the masses markedly.", "Coordinates of k are in the reciprocal axes of the conventional cell.", "The remaining notes are on the crystal's structure and ground state.", "Without spin–orbit coupling, a narrow gap in r²SCAN+rVV10 of a compound of Sb, Te, Hg or Tl can be too wide as well as too narrow."], "structure": {"cell": {"a": 4.071, "c": 25.381}, "sites": [["Ga", "3a", 0, 0, 0], ["Ga", "3a", 0, 0, 0.0956], ["Te", "3a", 0, 0, 0.2839], ["Te", "3a", 0, 0, 0.4785]], "relaxed_in": "r²SCAN+rVV10", "starting_structure": "a calculated one from the Alexandria database"}, "values": {"electron_mass_mₑ": 0.27, "electron_masses_by_direction_mₑ": {"in the ab plane": 0.25, "along c": 0.31}, "electron_density_of_states_mass_mₑ": 0.63, "effective_density_of_conduction_states_at_300_K_per_cm3": 1.3e+19, "conduction_bottom_at": "zone-boundary point k = (0, 0.5, 1)", "distance_to_the_next_conduction_band_eV": 0.77, "hole_mass_mₑ": 0.28, "hole_masses_by_direction_mₑ": {"in the ab plane": 0.89, "along c": 0.12}, "hole_density_of_states_mass_mₑ": 0.44, "effective_density_of_valence_states_at_300_K_per_cm3": 7.4e+18, "valence_top_at": "zone-boundary point k = (0, 0, 1.5)", "distance_to_the_next_valence_band_eV": 0.99}, "measured": ["Measured on GaTe (monoclinic, C2/m): hole mass 1.34 m_e.", "Measured on GaTe (C2/m): hole mass 0.6 m_e (single crystal, density-of-states mass from a fit to Hall data)."], "ground_state": {"method": "r²SCAN+rVV10", "program": "dft", "energy_above_hull_meV_per_atom": 0, "magnetic_order": "none"}, "run_times": {"this_property": ["r²SCAN+rVV10 single point with band energies, 4 runs (4 atoms, 242 k-points): from 9 s (bands at 50 k-points) to 21 s (bands at 256 k-points) on 4 vCPUs (AMD EPYC), summing to 62 s.", "r²SCAN+rVV10 single point with band energies, 2 runs (4 atoms, 242 k-points, bands at 320 k-points): 8 s each on 16 vCPUs (AMD EPYC).", "BoltzTraP2, band interpolation and Boltzmann transport (4 atoms, 2 bands, 669 irreducible k-points): 21 s on 4 vCPUs (Intel Xeon).", "Together these used 9.8 vCPU-minutes."]}}